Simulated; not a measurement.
{"material": "amorphous SiO₂/largely crystalline HfO₂ with an oxide layer of 50% La and 50% Ra", "family": "dipole layers between amorphous silica and largely crystalline hafnia", "design": {"dopant": "La", "codopant": "Ra", "share": 50}, "added_cations_1e14_per_cm2": {"La": 3.63, "Ra": 3.63}, "method": "Learned potentials made this structure. NEP89 quenched the two films, and PET-MAD relaxed them, and then, with every mass set to 25 u, melted the middle of the stack at 5000 K, held it at 3200 K for 4.5 ps, cooled it to 1400 K in 9 ps and then to 100 K, and relaxed it. r²SCAN at 500 eV (PAW, Γ point, dipole correction) then relaxed it for up to 12 steps, towards 0.12 eV/Å. Atoms tagged 0 stayed where the potentials put them, and those tagged 2 moved as one body. The undoped stacks' and crystalline oxides' values were calculated beforehand in the DFT code, with the same PAW files. A threshold shift is the vacuum step of a blank, which is the same stack with a layer of HfO₂, less this stack's.", "check_against_measurements": "This method missed its check: for six elements, differences between mean shifts were 0.32 V off, where 0.25 was allowed and predicting no change gives 0.44. That supports a large change's direction, and not its size. The other quantities are unchecked. No measured shift was compared for Ra.", "limits": "There is no silicon channel, gate metal or fixed charge, and the layer was put at the interface by hand. The potentials have no explicit long-range electrostatics. PET-MAD's energies favour large dipoles more than r²SCAN's do, so it probably exaggerates differences between layers. The slab's free faces can set its gap. The melt's height is fixed by an assumed volume for each oxide, which the added thickness mostly repeats.", "note": "This is one small glass. Its step scatters from glass to glass by 0.6 to 1.2 V, depending on the layer, so only the mean of many is a prediction. A state's shares are as the DFT code divides it among the atoms, and another division would give other shares.", "zero_of_the_shifts": "The blank only adds HfO₂ to HfO₂, which should shift nothing, yet its vacuum step lies 0.26 ± 0.05 V from that of the stack with no layer, for an unknown cause. So the zero of these shifts is unsure by about that much, and those from the blank were mostly more negative than the measured ones.", "threshold_shift_of_all_cells_V": {"mean": -1.103, "standard_error": 0.084, "cells": 127, "mean_from_the_stack_with_no_layer": -0.842}, "r2SCAN": {"vacuum_step_hafnia_less_silica_eV": 0.945, "slab_gap_eV": 2.868, "highest_filled_state_shares": {"Si": 0.0, "O": 0.85, "Hf": 0.01, "La": 0.12, "Ra": 0.03}, "lowest_empty_state_shares": {"Si": 0.24, "O": 0.7, "Hf": 0.0, "La": 0.06, "Ra": 0.0}, "threshold_shift_V": -3.027, "largest_force_left_eV_per_angstrom": 0.174, "dopants": {"La": {"effective_coordination_number": 3.51, "oxygen_bond_angstrom": 2.286, "share_of_its_oxygens_on_Si": 0.33, "share_of_its_oxygens_on_Hf": 0.42}, "Ra": {"effective_coordination_number": 5.78, "oxygen_bond_angstrom": 2.78, "share_of_its_oxygens_on_Si": 0.24, "share_of_its_oxygens_on_Hf": 0.67}}, "Si_O_Si_bridges": 45, "oxygens_on_one_Si": 6, "O_O_bonds": 0}, "structure_from_the_learned_potentials": {"cell_angstrom": [10.5, 10.5, 30.0], "elements": "Si Si Si O O Si O Si O O O O O Si O Si O Si O O O Si O O Si O O O O O Si Si Si O Si Si O Si O O O O Si O Si O O O O O Si Si O O O Si Si O O O Si O O Si O O O O O O O O Hf O O O Hf O O O O O O O O O O O Hf Hf O O O O Hf O Hf Hf Hf Hf Hf O O O O Hf O Hf O Hf Hf O O O O Hf O O Hf O Hf Hf Hf O O Hf Hf O Hf Hf O O O O Hf O O O O O O O O O O La La O Ra O Ra O La O Ra O Ra O O O O La", "tags": "100000100111101010100010000011111100110000011010001111111110111101101000122212212212222111111221112121211212122211211122211221112212212111221221111111111111111111", "positions_angstrom": [[8.754, 4.848, 14.415], [4.351, 6.326, 8.913], [2.448, 8.462, 8.064], [2.838, 4.144, 6.224], [7.627, 9.33, 5.366], [5.653, 1.527, 7.813], [5.234, 0.649, 9.116], [7.677, 0.293, 6.061], [6.146, 0.677, 6.494], [2.328, 4.27, 10.564], [8.102, 8.706, 12.81], [4.037, 6.575, 10.49], [3.097, 0.156, 12.937], [7.079, 5.138, 6.166], [9.211, 1.13, 12.194], [1.261, 4.443, 6.474], [3.551, 2.804, 12.434], [0.442, 7.311, 6.415], [6.267, 0.696, 11.913], [1.574, 8.473, 6.681], [0.241, 3.421, 5.673], [9.214, 2.897, 5.989], [9.637, 5.345, 15.627], [8.537, 1.519, 5.33], [8.112, 7.9, 5.996], [5.745, 7.101, 8.755], [7.882, 7.853, 7.617], [10.353, 6.924, 7.866], [0.201, 5.683, 10.18], [0.057, 2.961, 10.218], [0.737, 9.121, 10.554], [10.145, 1.502, 10.923], [7.252, 7.453, 13.357], [9.863, 8.292, 10.355], [7.291, 6.694, 8.606], [4.309, 4.074, 6.902], [6.117, 7.018, 12.172], [0.622, 3.18, 13.544], [3.362, 9.729, 8.412], [4.557, 2.524, 7.215], [8.149, 4.062, 5.605], [8.451, 0.153, 7.478], [8.473, 1.536, 8.347], [0.569, 0.202, 10.452], [3.887, 0.02, 9.712], [7.405, 5.312, 7.758], [1.542, 8.396, 9.374], [3.285, 7.091, 7.978], [7.002, 2.208, 8.417], [9.685, 7.836, 5.562], [4.544, 6.714, 12.035], [0.894, 4.274, 9.726], [8.306, 6.566, 9.816], [8.209, 6.143, 13.535], [1.591, 8.804, 11.89], [3.133, 9.19, 12.177], [2.691, 1.496, 12.042], [8.891, 1.123, 9.82], [4.097, 9.385, 10.86], [4.376, 4.826, 8.337], [2.86, 4.27, 12.119], [9.587, 3.743, 13.387], [3.995, 5.31, 12.62], [9.898, 6.879, 9.458], [0.984, 4.418, 8.094], [2.994, 1.149, 10.469], [4.247, 8.108, 17.033], [9.368, 2.627, 7.587], [1.576, 4.45, 13.09], [7.318, 6.586, 5.432], [1.026, 5.926, 5.836], [5.529, 4.662, 5.977], [1.363, 9.805, 20.521], [3.893, 6.333, 22.848], [6.38, 1.087, 24.607], [3.893, 9.833, 22.849], [6.688, 2.826, 20.565], [6.422, 6.334, 22.65], [1.175, 6.329, 22.671], [2.79, 6.323, 18.796], [6.379, 4.585, 24.604], [3.58, 1.079, 24.668], [5.276, 1.05, 21.003], [8.82, 8.081, 24.67], [1.134, 4.58, 24.627], [6.38, 8.09, 24.6], [9.149, 2.826, 22.855], [1.108, 1.985, 12.282], [6.494, 9.798, 20.595], [3.991, 8.083, 19.101], [5.261, 8.077, 20.994], [2.558, 4.58, 20.673], [2.711, 9.837, 18.872], [6.422, 9.84, 22.646], [2.432, 6.33, 24.25], [7.744, 0.887, 20.258], [1.498, 6.328, 20.511], [9.287, 4.573, 19.49], [10.267, 1.078, 23.15], [9.376, 1.24, 19.114], [7.673, 9.831, 24.235], [2.556, 8.075, 20.657], [1.176, 9.831, 22.669], [5.326, 4.574, 20.896], [9.174, 0.892, 17.181], [2.431, 2.829, 24.25], [7.776, 8.222, 20.418], [10.264, 4.578, 23.153], [8.522, 8.276, 17.381], [7.672, 6.331, 24.237], [2.431, 9.83, 24.251], [9.149, 9.829, 22.853], [0.037, 8.017, 20.979], [2.56, 1.034, 20.72], [6.424, 2.829, 22.647], [1.516, 2.811, 20.528], [2.839, 2.759, 18.881], [8.065, 3.008, 18.93], [7.672, 2.828, 24.236], [3.58, 8.08, 24.666], [5.011, 4.583, 23.131], [4.055, 4.552, 19.065], [6.655, 6.305, 20.563], [1.177, 2.825, 22.668], [3.895, 2.832, 22.851], [9.318, 7.936, 19.161], [4.014, 1.032, 19.207], [3.802, 7.924, 12.922], [5.01, 8.084, 23.129], [5.012, 1.083, 23.13], [5.348, 2.723, 19.114], [1.136, 8.082, 24.627], [8.818, 4.578, 24.668], [0.092, 6.279, 18.936], [10.265, 8.081, 23.152], [7.849, 4.55, 20.928], [0.033, 1.117, 20.954], [0.589, 9.106, 15.685], [1.136, 1.082, 24.627], [8.822, 1.077, 24.669], [8.056, 6.132, 18.993], [9.15, 6.33, 22.858], [3.579, 4.582, 24.665], [4.261, 0.898, 17.059], [10.344, 9.804, 19.083], [7.355, 1.974, 13.336], [7.466, 9.816, 10.95], [6.824, 0.539, 15.053], [6.528, 6.279, 16.731], [4.654, 4.537, 17.201], [6.434, 2.536, 16.803], [5.34, 6.415, 19.07], [4.944, 9.715, 15.677], [0.055, 4.604, 21.034], [1.488, 0.84, 16.7], [5.358, 9.799, 18.976], [1.404, 6.637, 16.272], [7.411, 3.994, 14.758], [6.488, 7.937, 14.696], [1.005, 2.52, 14.89], [0.109, 2.91, 19.008], [8.927, 9.586, 15.621]]}, "structure_after_r2SCAN": {"cell_angstrom": [10.5, 10.5, 30.0], "elements": "Si Si Si O O Si O Si O O O O O Si O Si O Si O O O Si O O Si O O O O O Si Si Si O Si Si O Si O O O O Si O Si O O O O O Si Si O O O Si Si O O O Si O O Si O O O O O O O O Hf O O O Hf O O O O O O O O O O O Hf Hf O O O O Hf O Hf Hf Hf Hf Hf O O O O Hf O Hf O Hf Hf O O O O Hf O O Hf O Hf Hf Hf O O Hf Hf O Hf Hf O O O O Hf O O O O O O O O O O La La O Ra O Ra O La O Ra O Ra O O O O La", "tags": "100000100111101010100010000011111100110000011010001111111110111101101000122212212212222111111221112121211212122211211122211221112212212111221221111111111111111111", "positions_angstrom": [[8.7, 4.476, 14.19], [4.351, 6.326, 8.913], [2.448, 8.462, 8.064], [2.838, 4.144, 6.224], [7.627, 9.33, 5.366], [5.653, 1.527, 7.813], [5.278, 0.604, 9.084], [7.677, 0.293, 6.061], [6.146, 0.677, 6.494], [2.311, 4.249, 10.587], [8.185, 8.203, 12.871], [3.968, 6.535, 10.459], [3.219, 0.14, 12.905], [7.079, 5.138, 6.166], [9.472, 0.683, 12.109], [1.261, 4.443, 6.474], [3.628, 2.772, 12.386], [0.442, 7.311, 6.415], [6.542, 0.44, 12.073], [1.574, 8.473, 6.681], [0.241, 3.421, 5.673], [9.214, 2.897, 5.989], [9.502, 5.293, 15.283], [8.537, 1.519, 5.33], [8.112, 7.9, 5.996], [5.745, 7.101, 8.755], [7.882, 7.853, 7.617], [10.353, 6.924, 7.866], [0.165, 5.618, 10.169], [0.103, 2.873, 10.193], [0.798, 9.122, 10.514], [10.204, 1.361, 10.829], [7.248, 6.935, 13.237], [9.926, 8.265, 10.375], [7.291, 6.694, 8.606], [4.309, 4.074, 6.902], [6.098, 6.896, 11.989], [0.692, 2.948, 13.525], [3.362, 9.729, 8.412], [4.557, 2.524, 7.215], [8.149, 4.062, 5.605], [8.451, 0.153, 7.478], [8.473, 1.536, 8.347], [0.662, 0.174, 10.164], [3.944, -0.016, 9.707], [7.405, 5.312, 7.758], [1.575, 8.296, 9.377], [3.285, 7.091, 7.978], [7.002, 2.208, 8.417], [9.685, 7.836, 5.562], [4.514, 6.659, 11.991], [0.894, 4.221, 9.74], [8.316, 6.601, 9.804], [8.002, 5.498, 13.097], [1.652, 8.893, 11.855], [3.218, 9.182, 12.174], [2.796, 1.45, 12.019], [8.874, 1.124, 9.819], [4.171, 9.345, 10.834], [4.376, 4.826, 8.337], [2.862, 4.2, 12.141], [9.653, 3.403, 13.256], [3.957, 5.284, 12.619], [9.925, 6.86, 9.474], [0.984, 4.418, 8.094], [3.075, 1.127, 10.44], [4.12, 7.044, 17.054], [9.368, 2.627, 7.587], [1.615, 4.282, 13.169], [7.318, 6.586, 5.432], [1.026, 5.926, 5.836], [5.529, 4.662, 5.977], [1.196, 8.762, 20.439], [3.737, 5.265, 22.773], [6.224, 0.019, 24.532], [3.737, 8.765, 22.774], [6.546, 1.757, 20.47], [6.266, 5.266, 22.575], [1.019, 5.261, 22.596], [2.599, 5.312, 18.786], [6.223, 3.517, 24.529], [3.424, 0.011, 24.593], [5.147, -0.018, 20.925], [8.664, 7.013, 24.595], [0.978, 3.512, 24.552], [6.224, 7.022, 24.525], [8.993, 1.758, 22.78], [1.209, 1.87, 12.225], [6.395, 8.73, 20.54], [3.814, 7.008, 19.106], [5.094, 7.033, 20.915], [2.371, 3.534, 20.595], [2.599, 8.807, 18.866], [6.266, 8.772, 22.571], [2.275, 5.262, 24.176], [7.592, -0.196, 20.101], [1.279, 5.296, 20.436], [9.128, 3.528, 19.402], [10.111, 0.01, 23.075], [9.255, 0.205, 18.968], [7.516, 8.763, 24.16], [2.363, 7.03, 20.637], [1.02, 8.763, 22.594], [5.17, 3.506, 20.861], [9.311, -0.05, 17.038], [2.275, 1.761, 24.175], [7.626, 7.116, 20.448], [10.108, 3.51, 23.078], [7.969, 7.564, 17.542], [7.516, 5.263, 24.162], [2.275, 8.762, 24.176], [8.993, 8.761, 22.778], [-0.157, 6.95, 20.905], [2.397, -0.006, 20.708], [6.268, 1.761, 22.572], [1.339, 1.756, 20.465], [2.662, 1.678, 18.834], [7.908, 1.952, 18.822], [7.516, 1.76, 24.161], [3.424, 7.012, 24.592], [4.855, 3.515, 23.056], [3.849, 3.53, 19.028], [6.492, 5.223, 20.488], [1.021, 1.757, 22.593], [3.739, 1.764, 22.776], [9.086, 6.905, 19.099], [3.857, 0.003, 19.195], [3.825, 7.873, 12.867], [4.854, 7.016, 23.054], [4.856, 0.015, 23.055], [5.185, 1.731, 19.05], [0.98, 7.014, 24.552], [8.662, 3.51, 24.593], [-0.114, 5.253, 18.853], [10.109, 7.013, 23.078], [7.692, 3.484, 20.837], [-0.134, 0.077, 20.854], [0.663, 8.251, 15.716], [0.98, 0.014, 24.552], [8.666, 0.009, 24.594], [7.867, 5.079, 18.888], [8.994, 5.262, 22.783], [3.422, 3.514, 24.59], [4.229, -0.07, 17.101], [10.164, 8.725, 19.024], [7.83, 1.256, 13.74], [7.577, 9.505, 11.08], [7.095, -0.276, 15.155], [6.34, 5.296, 16.623], [4.256, 3.561, 17.119], [6.113, 1.778, 16.695], [5.155, 5.315, 19.031], [5.538, 8.713, 16.447], [-0.122, 3.551, 20.958], [1.537, 0.235, 16.493], [5.258, 8.731, 18.904], [1.605, 5.781, 16.203], [7.549, 3.451, 14.743], [6.531, 7.137, 14.654], [1.006, 2.259, 14.878], [-0.034, 1.89, 18.919], [9.054, 8.487, 15.646]]}, "run_times": ["melt and quench of 2 cells with the learned potential PET-MAD, 64 runs (162 atoms): 2,928 to 5,736 s each on 4 vCPUs (AMD EPYC, Intel Xeon).", "r²SCAN relaxation, 128 runs (162 atoms): 255 to 2,929 s each on 16 vCPUs (AMD EPYC, Intel Xeon).", "HSE06 single point, 4 runs (162 atoms): 498 to 577 s each on 16 vCPUs (AMD EPYC)."]}